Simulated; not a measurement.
{"title": "Diffusion of V through NbAl₃, by Al vacancies", "series": ["Guests in NbAl₃, on the Al site", "V in intermetallic compounds, on a host atom's site"], "method": "Plane-wave PAW DFT in our DFT code, in a neutral periodic cell of the ideal crystal, of fixed size, at 0 K, with no zero-point energy or spin–orbit coupling. The learned potential PET-OMat-S 1.0 proposed starting structures, and gives none of the values. r²SCAN relaxed them with quicker settings: a 2×2×2 k-mesh, a smearing of 0.2 eV, coarser grids, larger cores for a host's late metals, and plane waves that fade out around 390 eV. r²SCAN's energies are single points at those structures, on a 6×6×5 mesh (interpolated from a coarser one) with that cutoff at 390 eV and a search for lower electronic and magnetic states, and are extrapolated from a smearing of 0.1 eV to none. PBEsol, RPBE and optB86b-vdW gave single points on the coarse mesh, with spin only where r²SCAN has moments and with those structures stretched to each one's own lattice, and take r²SCAN's correction for the mesh.", "search": "The potential found 18 forms and tried 61 paths between them. r²SCAN then made 15 relaxations, screened the saddles that could matter by single points, and made 6 climbing-image elastic bands, from bent starts. No saddle's vibrations were calculated. The search allows one vacancy, within 5.2 Å of the guest, and at most one host atom on a wrong site, so it leaves out clusters of vacancies. This is diffusion through the perfect lattice, while in a real film grain boundaries are often much faster.", "definitions": "The migration barrier is the highest saddle of the lowest path found on which the guest can travel without end, over the defect's lowest form. The pair has to travel as a whole, so the vacancy must also get round the guest, or leave it and come back. A binding energy is positive where the two attract. The activation energies are the highest saddle over the lone guest on its site, with and without the cost of making the vacancy, and hold at low temperature while few guests are paired. But where a vacancy costs less than the binding energy, most guests on these sites are paired in equilibrium, so the one with equilibrium vacancies counts from the pair, and equals the migration barrier. Clusters aren't allowed for. A guest that prefers another sort of site has to pay that difference too. A removed host atom goes to a reservoir at either of two limits. Each is where the host meets that pure element (body-centred cubic Nb; face-centred cubic Al) or, if that comes first, where the other element's vacancies cost nothing. Each method has its own limits, which are named as in r²SCAN. These are outer bounds, which ignore antisites, the host's other compounds and any that the guest would form. A relaxation volume is by how much the defect would swell the crystal at a fixed shape (which the bulk modulus also assumes), and directions are on the conventional cell's three axes.", "known_errors": "Against measurements, the main method's activation energies with equilibrium vacancies, taken at a pure element's chemical potential or midway between the two and not at these records' narrower limits, were 51% off on average (2.25 eV, and at worst 101% too high, for Mo in MoSi₂) for 10 cases in TiC, ZrC, NbC, NiAl, MoSi₂, TiSi₂, CoSi₂ and TiN, and 9 were too high. That misses our mark for the values. The other functionals erred alike. The cell's size and the search's limits explain a part. The rest, which wasn't tested, is probably that real samples are off stoichiometry, and diffuse by clusters of defects or along boundaries. So diffusion in a real film may be many decades faster. The barrier wasn't checked apart from the other terms. In tests, a final mesh 1.6 times as dense moved 9 barriers by 0.01 eV on average (0.4% of their size, and 0.03 eV at most), and 21 vacancies' formation energies by 0.03 eV on average (1.4% of their size, and 0.13 eV at most). Cells of twice the size moved 14 barriers by 0.09 eV on average (3.0% of their size, and 0.39 eV at most), and 12 vacancies' formation energies by 0.07 eV on average (2.3% of their size, and 0.29 eV at most). VASP in our DFT code's place moved 7 barriers by 0.01 eV on average (0.3% of their size, and 0.02 eV at most), and 4 vacancies' formation energies by 0.01 eV on average (0.3% of their size, and 0.02 eV at most). The search can miss a lower path or form. Of 53 routes that a test searched again, twice as hard and with other potentials, 4 ended with a saddle or a resting form over 0.1 eV lower, and 2 with one that much higher, by up to 23% of the barrier. Binding energies are less sure in proportion. The denser mesh moved 7 of them by 0.03 eV on average (9% of their size, and 0.06 eV at most), and the larger cells moved 10 by 0.04 eV (10%, and 0.14 eV at most).", "doubts": ["Some of these results are doubtful; see the notes after them."], "host": {"name": "NbAl₃", "structure": "TiAl₃ type", "space_group": "I4/mmm (139)", "r²SCAN lattice constants, Å": [3.835, 3.835, 8.579], "r²SCAN bulk modulus, GPa": 136, "supercell": "108 sites, at least 11.5 Å from their images", "formation energy, eV per atom": {"r²SCAN": -0.48, "PBEsol": -0.42, "RPBE": -0.42, "optB86b-vdW": -0.42}, "r²SCAN mean Bader charges, e": {"Nb": -0.58, "Al": 0.19}, "r²SCAN chemical potentials, in eV from the pure elements'": {"Nb-rich": {"Nb": 0.0, "Al": -0.64}, "Al-rich": {"Nb": -1.93, "Al": 0.0}}}, "values": {"migration barrier, eV": {"r²SCAN": 1.41, "PBEsol": 1.23, "RPBE": 1.2, "optB86b-vdW": 1.19}, "vacancy's formation energy, eV": {"against pure Al": {"r²SCAN": 2.42, "PBEsol": 2.29, "RPBE": 2.06, "optB86b-vdW": 2.18}, "Nb-rich": {"r²SCAN": 1.78, "PBEsol": 1.73, "RPBE": 1.5, "optB86b-vdW": 1.62}, "Al-rich": {"r²SCAN": 2.42, "PBEsol": 2.29, "RPBE": 2.06, "optB86b-vdW": 2.18}}, "activation energy with equilibrium vacancies, eV": {"Nb-rich": {"r²SCAN": 2.9, "PBEsol": 2.58, "RPBE": 2.39, "optB86b-vdW": 2.45}, "Al-rich": {"r²SCAN": 3.55, "PBEsol": 3.14, "RPBE": 2.95, "optB86b-vdW": 3.01}}, "binding energy of the lowest pair, eV": {"r²SCAN": 0.29, "PBEsol": 0.37, "RPBE": 0.32, "optB86b-vdW": 0.36}, "activation energy at a fixed concentration of vacancies, eV": {"r²SCAN": 1.12, "PBEsol": 0.85, "RPBE": 0.89, "optB86b-vdW": 0.84}, "the path's highest hop that moves the guest": {"in which": "the guest moves 2.1 Å", "its top over the lowest pair, eV": {"r²SCAN": 0.9, "PBEsol": 0.95, "RPBE": 0.89, "optB86b-vdW": 0.94}}, "directions": "That barrier is for travel within the (0 0 1) plane or any equivalent. A vacancy that goes further than 5.2 Å from the guest wasn't tried, and might open more directions at that barrier.", "migration barrier in all three dimensions (an upper bound), eV": {"r²SCAN": 1.54, "PBEsol": 1.47, "RPBE": 1.41, "optB86b-vdW": 1.44}, "agreement": "r²SCAN, PBEsol, RPBE and optB86b-vdW put the migration barrier from 1.19 to 1.41 eV, a spread of 16% of r²SCAN's value."}, "rates": {"about": "Each is log₁₀ of a rate in s⁻¹, as ν exp(−E/kT) with that functional's energy. ν is 4.8 THz, the frequency in a sine-shaped well of the limiting hop's r²SCAN height, length and mass. That leaves out the entropy and the number of equivalent hops, which can add two or more decades, and an error of 0.1 eV is 0.75 decades at 400 °C.", "one pair's passages over the highest saddle": {"100 °C": {"r²SCAN": -6.3, "PBEsol": -3.9, "RPBE": -3.6, "optB86b-vdW": -3.4}, "400 °C": {"r²SCAN": 2.1, "PBEsol": 3.5, "RPBE": 3.7, "optB86b-vdW": 3.7}, "800 °C": {"r²SCAN": 6.1, "PBEsol": 6.9, "RPBE": 7.0, "optB86b-vdW": 7.1}}}, "the lowest form, in r²SCAN": {"form": "The guest is on a site of Al, 0.06 Å from its centre. Empty site: Al (3.8 Å from the guest).", "guest's nearest atoms' distances, Å": {"Nb": [2.68, 2.68, 2.76, 2.76], "Al": [2.79, 2.79, 2.84, 2.84, 2.84, 2.84, 2.88, 2.88]}, "guest's Bader charge, e": 0.4, "guest's Bader volume, Å³": 13.2, "guest's moment, μB": 0.0, "relaxation volume, Å³": -3.2, "atoms around the guest (x y z from it, Å)": "Nb -1.96 -1.83 0.00; Nb 1.96 -1.83 0.00; Nb 1.92 1.98 0.00; Nb -1.92 1.98 0.00; Al 0.00 -1.88 -2.06; Al 0.00 -1.88 2.06; Al 1.91 0.06 -2.11; Al -1.91 0.06 -2.11; Al 1.91 0.06 2.11; Al -1.91 0.06 2.11; Al 0.00 1.97 -2.10; Al 0.00 1.97 2.11"}, "the highest saddle, in r²SCAN": {"on a hop in which": "an atom of Al moves 2.41 Å", "that atom's nearest atoms' distances, Å": {"Nb": [2.62, 2.64], "Al": [2.63, 2.64, 2.88, 2.91, 2.94], "V": [2.9]}, "guest's nearest atoms' distances, Å": {"Al": [2.69, 2.73, 2.79, 2.85, 2.86, 2.89, 2.9, 2.91], "Nb": [2.76, 2.82, 2.89, 2.96]}, "guest's Bader charge, e": 0.46, "guest's Bader volume, Å³": 13.7, "guest's moment, μB": 1.21, "relaxation volume, Å³": -0.9, "guest's moment in the other methods, μB": {"PBEsol": 0.0, "RPBE": 0.0, "optB86b-vdW": 0.0}, "atoms around the guest (x y z from it, Å)": "Al -1.95 -1.85 0.01; Al 1.79 2.06 0.02; Nb 1.77 0.17 -2.12; Al 1.80 0.12 2.12; Nb -0.14 -1.73 2.22; Al -1.99 2.04 0.02; Al -0.11 -1.78 -2.23; Nb -2.00 0.14 -2.08; Al -2.02 0.15 2.06; Al 0.84 -2.77 0.01; Al -0.11 2.07 -2.04; Nb -0.10 2.05 2.13"}, "path": {"about": "Energies here are r²SCAN's with the quicker settings, over form A, which is the lowest with the final ones. These hops can be repeated without end, and each round advances the guest by 1.92 Å along [1 0 0] on average.", "forms": {"A": {"energy, eV": 0.0, "form": "The guest is on a site of Al, 0.06 Å from its centre. Empty site: Al (3.8 Å from the guest)."}, "B": {"energy, eV": 0.72, "form": "The guest is on a site of Al, 0.06 Å from its centre. Empty site: Al (3.8 Å from the guest)."}, "C": {"energy, eV": 0.91, "form": "The guest is on a site of Al, 0.31 Å from its centre. Empty site: Al (2.4 Å from the guest)."}}, "hops": [{"from": "B", "to": "C", "in which": "an atom of Al moves 2.41 Å", "top, eV": 1.47}, {"from": "C", "to": "C", "in which": "the guest moves 2.1 Å", "top, eV": 0.93}, {"from": "C", "to": "B", "in which": "an atom of Al moves 2.41 Å", "top, eV": 1.47}]}, "notes_on_the_results": {"doubts": ["A host atom's hop limits the path, and atoms can take wrong sites well under its top. Cycles with two host atoms on wrong sites weren't tried, so the barrier is an upper bound."]}, "run_times": ["r²SCAN relaxation of the perfect supercell, in our DFT code (108 atoms): 38 s on 16 vCPUs (AMD EPYC).", "r²SCAN single points at the full cutoff, on the fine mesh with a search for lower electronic states, and on the coarse mesh, in our DFT code, 8 runs (107 to 108 atoms): 24 to 65 s each on one H100.", "single points in PBEsol, RPBE, optB86b-vdW, in our DFT code, 4 runs (107 to 108 atoms): 9 to 111 s each on one H100.", "relaxations of a reference crystal or molecule in each functional, in our DFT code, 8 runs (1 to 4 atoms): 5 to 50 s each on 8 vCPUs (AMD EPYC, Intel Xeon).", "a search for forms and paths with the learned potential PET-OMat-S 1.0, which only proposes structures (107 atoms): 235 s on 8 vCPUs (Intel Xeon).", "a stretch of the search for the lowest path, which is many r²SCAN relaxations and elastic bands, in our DFT code (107 atoms): 269 s on one H100.", "a search for single sites' forms with the learned potential PET-OMat-S 1.0, which only proposes structures, 2 runs (107 to 108 atoms): 60 to 276 s each on 4 vCPUs (AMD EPYC).", "r²SCAN relaxations of one site, in our DFT code, 2 runs (107 to 108 atoms): 128 to 360 s each on 8 vCPUs (AMD EPYC, AMD EPYC 9755)."]}